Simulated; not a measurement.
{"formula": "PbY2NpO8", "space_group": "Cmmm", "property": "effective masses", "method": {"name": "r²SCAN without spin–orbit coupling or phonons, as the bare bands' conductivity masses, averaged over each edge's carriers at 300 K", "program": "The DFT code and BoltzTraP2 26.3.1"}, "notes": ["A carrier's mass is the harmonic mean over directions.", "The distance to the next band is the least at one k-point, among the states within 0.1 eV of the edge.", "The masses are averaged over magnetic domains.", "The moments are held in their order, which a real crystal may have lost at 300 K. Another order, even of nearly the same energy, can halve or double a heavy mass.", "Values are capped at 50 mₑ. A heavier mass is only rough, and the interpolation's noise can make it far too light.", "In reality an actinide's 5f bands are much changed by spin–orbit coupling and by correlation, which are left out, so the figures for any edge that is made of them are only a rough guide.", "The remaining notes are on the crystal's structure and ground state.", "A partly filled 5f shell has several states in r²SCAN, and a calculation can end in one that is up to 0.1 eV per atom above the lowest, with another gap and another ranking of the magnetic orders.", "The ground state's moments on neptunium are the spins alone, without the orbital moments that spin–orbit coupling brings. The real moments on neptunium, and their order, may be quite different, or they may vanish.", "r²SCAN puts the filled 5f levels of neptunium too high and the empty ones too low, so the real gap may be much wider than r²SCAN's, as it was by 1.5 to 2 eV in our tests of three dioxides.", "r²SCAN can choose the wrong magnetic order, or give one to a crystal that really has none."], "caution": "Some of these results are doubtful; see the notes after them.", "values": {"electron_mass_mₑ": 1.3, "electron_masses_by_direction_mₑ": {"along a": 0.87, "along c": 1.2, "along b": 3.7}, "electron_density_of_states_mass_mₑ": 1.5, "effective_density_of_conduction_states_at_300_K_per_cm3": 4.5e+19, "distance_to_the_next_conduction_band_of_its_spin_eV": 0.39, "hole_mass_mₑ": "over 50", "hole_masses_by_direction_mₑ": {"along b": "over 50", "along a": "over 50", "along c": "over 50"}, "hole_density_of_states_mass_mₑ": 24, "effective_density_of_valence_states_at_300_K_per_cm3": 2.9e+21, "distance_to_the_next_valence_band_of_its_spin_eV": 0.55}, "structure": {"cell": {"a": 6.919, "b": 7.243, "c": 6.964}, "sites": [["Pb", "2a", 0, 0, 0], ["Y", "4l", 0, 0.5, 0.2489], ["Np", "2d", 0, 0, 0.5], ["O", "4g", 0.2954, 0, 0], ["O", "4h", 0.2921, 0, 0.5], ["O", "8n", 0, 0.187, 0.2679]], "relaxed_in": "r²SCAN", "starting_structure": "a calculated one from the Alexandria database"}, "ground_state": {"method": "r²SCAN", "program": "dft", "energy_above_hull_meV_per_atom": 52, "magnetic_order": "antiferromagnetic"}, "notes_on_the_results": {"notes": ["Holes: 110 mₑ along b, 110 along a and 14000 along c, with a harmonic mean of 160. Their density-of-states mass, with all bands and valleys, is 23.9 mₑ. At the edge's own wavevector, the next band of its spin lies 0.58 eV lower. Among the states within 0.1 eV of the edge, that vertical distance falls to about 0.55 eV.", "The gap of these bands, 1.35 eV, is well under HSE06's, 2.97, so their edges may be other states than the real ones, or have other shapes.", "The magnetic cell is twice as large as the crystal's primitive cell. That folds the bands, so the next band can be the same one, brought from another wavevector."], "on_the_method": {"known_error": "We have no test on magnets or on bands as narrow as its holes', whose masses depend strongly on the functional, and whose real carriers often hop as small polarons."}}, "run_times": {"this_property": ["r²SCAN single point with band energies, 5 runs (24 atoms, 108 k-points, spin-polarised): from 43 s (bands at 48 k-points) to 2.2 min (bands at 192 k-points) on 16 vCPUs, summing to 8.7 min.", "BoltzTraP2, band interpolation and Boltzmann transport (24 atoms, 6 bands, 425 irreducible k-points): 4 s on 4 vCPUs (Intel Xeon).", "Together these used 2.3 vCPU-hours."]}}